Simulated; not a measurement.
{"formula": "Ba2GdTaO6", "space_group": "C2/m", "property": "orbital make-up of the electronic states", "method": {"name": "r²SCAN, with Löwdin's projections of the states", "program": "our DFT code", "known_error": "In our tests on 61 crystals, our DFT code and VASP agreed within 0.05 eV on a centre and 1 point on a share nine times in ten, but another choice of orbitals often changes a share by 10 to 60% of itself, and typically moves a centre by 0.1 eV, or by 0.3 for an early metal's d and 0.7 for a metal's p."}, "notes": ["Our DFT code projects the states on free atoms' orbitals, made orthogonal by Löwdin's method, and our own script averages over energy, so counts and shares are approximate.", "A shell's centre is the mean energy of the middle 80% of its filled states, over all its element's atoms, and its marks are the means around their 10% and 90% points. Its count includes its share of the bonds, so a formally empty shell has one too.", "What a shell has below the lowest energy that is counted, as in the 2s bands of N, O and F, is left out, so its count can be short.", "r²SCAN puts Gd's filled 4f states about 3 eV too high, and its empty ones too low.", "Energies are from the valence-band top, and states are counted down to −12 eV, or −17 for Ba 5p. A shell may have gaps between its marks, so its centre is a mean and needn't be a level. Weight in a distant band can pull a mark far out, and the centre too.", "The shares of the highest filled and the lowest empty state are means over any states that are degenerate with them. Those within 0.3 eV can differ, since a flatter band nearby can outweigh that state.", "The rest of the states lies in shells that aren't named, such as most elements' outer s, or in no orbital, as between the atoms. Most metals' empty p shells aren't projected on, so their neighbours' counts and shares take in part of that weight.", "The empty d shell of Ba is projected on for the shares, and not for the counts.", "The d shells of Ba and Gd are wide enough to take in part of the neighbours' states, so their weight in the filled states can be too high.", "These states are calculated without spin–orbit coupling, which would split Ba 5p, Gd 4f and Ta 5d.", "The remaining notes are on the crystal's structure and ground state.", "In a wide-gap oxide of Ti, V, Nb, Ta, Mo or W, the gap in r²SCAN is typically 0 to 15% below the measured edge of absorption, by our tests.", "With spin–orbit coupling a gap in r²SCAN is usually too narrow, so it needn't be nearer the real one than the gap without.", "r²SCAN can choose the wrong magnetic order, or give one to a crystal that really has none."], "caution": "The crystal's structure or ground state is in some doubt; see the notes after the results.", "structure": {"cell": {"a": 10.399, "b": 6.007, "c": 6.037, "beta": 125.36}, "sites": [["Ba", "4i", 0.2495, 0, 0.7474], ["Gd", "2a", 0, 0, 0], ["Ta", "2d", 0, 0.5, 0.5], ["O", "4i", 0.267, 0, 0.2195], ["O", "8j", 0.0247, 0.2656, 0.2924]], "relaxed_in": "r²SCAN", "starting_structure": "a calculated one from the Open Quantum Materials Database"}, "values": {"filled_shells": {"Ba 5p": {"electrons_per_atom": 5.9, "centre_eV": -10.78, "lower_mark_eV": -11.0, "upper_mark_eV": -10.1}, "Gd 5d": {"electrons_per_atom": 1.3, "centre_eV": -2.44, "lower_mark_eV": -5.9, "upper_mark_eV": -1.0}, "Gd 4f": {"electrons_per_atom": 7.1, "centre_eV": -1.81, "lower_mark_eV": -2.3, "upper_mark_eV": -1.0}, "Ta 5d": {"electrons_per_atom": 2.4, "centre_eV": -3.23, "lower_mark_eV": -3.9, "upper_mark_eV": -2.6}, "O 2p": {"electrons_per_atom": 5.1, "centre_eV": -1.75, "lower_mark_eV": -3.6, "upper_mark_eV": -0.4}}, "shares_within_0.3_eV_of_the_valence_band_top_percent": {"O 2p": 88, "Gd 4f": 7, "Ba 5d": 2, "the rest": 2}, "shares_within_0.3_eV_of_the_conduction_band_bottom_percent": {"Ta 5d": 51, "Gd 5d": 31, "Ba 5d": 10, "O 2p": 5, "the rest": 2}, "shares_of_the_highest_filled_state_percent": {"O 2p": 82, "Gd 4f": 14, "Ba 5d": 1, "the rest": 2}, "shares_of_the_lowest_empty_state_percent": {"Ta 5d": 45, "Gd 5d": 36, "Ba 5d": 13, "O 2p": 5, "the rest": 1}, "other_spins_edge_below_the_valence_band_top_eV": 0.17, "other_spins_edge_above_the_conduction_band_bottom_eV": 0.23, "top_and_bottom_have_opposite_spins": false}, "ground_state": {"method": "r²SCAN", "program": "our DFT code", "energy_above_hull_meV_per_atom": 0, "magnetic_order": "ferromagnetic", "kind_of_order_is_decided_in_this_method": false}, "notes_on_the_results": {"notes": ["The highest energy at which Ba 5p holds most of the states is −10.59 eV, and the next band begins 6.50 eV above that.", "The remaining notes are on the crystal's structure and ground state.", "The magnetic order is undecided, since the lowest states are too close to rank with confidence.", "The gap depends on the order: in r²SCAN and on the same k-points, another state, with opposed spins and no net moment, has a gap that is 0.21 eV wider."]}, "run_times": {"this_property": ["Our DFT code, r²SCAN single point with density of states, 2 runs (10 atoms, 6×6×6 k-mesh, 13×13×13 k-mesh for the density of states, spin-polarised): 84 s to 1.7 min each on 16 vCPUs (Intel Xeon).", "Of these, the runs added for the analysis of the shells (methods run: r²SCAN) used 22 vCPU-minutes.", "Of these, the runs added for the analysis of the band edges (methods run: r²SCAN) used 27 vCPU-minutes.", "A calculation may also rest on runs that weren't added for it."]}}